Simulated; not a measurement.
{"formula": "Tl3PS4", "space_group": "Pnma", "property": "the gap and the moments in a hybrid functional", "method": {"name": "a hybrid functional, starting from the crystal as relaxed in r²SCAN+rVV10", "program": "dft", "settings": {"hybrid": "PBE0"}, "run_in": "PBE0", "as_run": ["The DFT code calculated the crystal as relaxed in r²SCAN+rVV10, with no atom moved, in PBE0, which has 25% exact exchange at every range, with the rest of exchange and correlation from PBE."], "in_general": "Bands and any moments are made self-consistent in the hybrid from the ground state's magnetic order, with atoms held and without spin–orbit coupling. The less a crystal screens, the more exact exchange it needs. In our tests against 125 nonmagnetic solids' measured gaps, HSE06 was mostly nearer where PBE0 gave under 5 eV, which averaged 0.5 too wide. PBE0 was nearer above. Beyond 6.5 eV both fell short. The DFT code gives the levels and the moments, and our own scripts find the band edges among them.", "caveats": ["Spin–orbit coupling, which is left out, may narrow this gap. In our tests on 202 insulators with thallium, pooled over methods from PBE and r²SCAN to hybrids and G₀W₀, it took 0.15 eV off the gap in the median, and up to 1.0."]}, "notes": ["The DFT code calculated the crystal as relaxed in r²SCAN+rVV10, with no atom moved, in PBE0, which has 25% exact exchange at every range, with the rest of exchange and correlation from PBE."], "structure": {"cell": {"a": 8.758, "b": 10.754, "c": 8.992}, "sites": [["Tl", "4c", 0.1172, 0.25, 0.1114], ["Tl", "8d", 0.0571, 0.5474, 0.3029], ["P", "4c", 0.2222, 0.25, 0.5284], ["S", "4c", 0.0068, 0.25, 0.4396], ["S", "4c", 0.2003, 0.25, 0.7576], ["S", "8d", 0.161, 0.5939, 0.9659]], "relaxed_in": "r²SCAN+rVV10", "starting_structure": "a measured one from the Crystallography Open Database"}, "values": {"band_gap_by_PBE0_in_eV": 3.29}, "notes_on_the_results": {"notes": ["Band gap (PBE0): 3.29 eV, direct, at a point near k = (0, 0, 0.17). Spin–orbit coupling, which is left out, may narrow this gap. In our tests on 202 insulators with thallium, pooled over methods from PBE and r²SCAN to hybrids and G₀W₀, it took 0.15 eV off the gap in the median, and up to 1.0. r²SCAN+rVV10's own gap is 2.20 eV, and direct. Here k is in the reciprocal axes of the conventional cell."]}, "run_times": {"this_calculation": ["PBE0 single point with band energies (32 atoms, 8 k-points, bands at 7 k-points): 52 s on 32 vCPUs (AMD EPYC)."]}}